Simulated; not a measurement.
{"material": "amorphous Si₅₅Ge₁₉Nb₁₅Ga₁₁ oxide", "nominal_atomic_percent": {"Ga": 3.64, "Ge": 6.29, "Nb": 4.97, "O": 66.89, "Si": 18.21}, "how_its_cells_were_made": "The learned potential PET-MAD-S 1.6 cooled 6 melts of about 98 atoms (starting temperature 3600 to 4300 K) at 80 to 95 K/ps, with its pressure corrected to DFT's, to 45% of their starting temperature, and then to 300 K in a few ps. VASP, in r²SCAN+rVV10 without spin, then relaxed each glass's atoms and volume at 0 K. Springs kept the hot anions from pairing. So fast a quench leaves more disorder than a real glass has, and the composition may really crystallise or unmix.", "cell": "Number 3 of 6. One cell's values scatter about the glass's.", "atoms_in_the_cell": {"Ga": 4, "Ge": 6, "Nb": 6, "O": 69, "Si": 18}, "structure": {"method": "A learned potential's quench, last relaxed in r²SCAN+rVV10 by our DFT code.", "cubic_cell_side_angstrom": 11.752, "positions_angstrom": {"Ga": [[7.72, 7.48, 3.89], [8.8, 3.32, 9.48], [10.11, 7.01, 5.81], [1.76, 11.75, 11.25]], "Ge": [[1.11, 2.46, 3.48], [3.86, 5.52, 6.09], [5.18, 8.7, 1.2], [0.24, 8.7, 6.73], [5.65, 11.03, 3.21], [10.11, 1.87, 2.52]], "Nb": [[0.76, 3.35, 9.81], [6.23, 4.08, 0.62], [1.74, 2.93, 6.78], [9.7, 8.12, 9.37], [6.51, 1.53, 10.48], [4.39, 10.21, 10.03]], "O": [[10.52, 6.59, 10.22], [8.67, 10.05, 0.71], [4.86, 4.96, 1.14], [5.5, 2.59, 4.44], [4.02, 11.35, 2.68], [2.35, 4.75, 6.47], [2.25, 2.92, 8.89], [9.73, 0.22, 10.93], [7.0, 11.36, 7.69], [0.33, 10.4, 7.01], [4.74, 2.0, 1.97], [10.72, 5.37, 6.16], [6.49, 9.0, 6.87], [6.5, 6.41, 3.03], [3.39, 2.31, 6.14], [5.34, 2.78, 11.17], [8.03, 7.45, 10.02], [10.84, 8.79, 1.32], [4.25, 9.69, 0.08], [9.31, 4.62, 8.37], [2.86, 11.21, 9.9], [0.9, 10.32, 0.16], [2.62, 0.92, 0.78], [9.26, 0.6, 1.76], [11.51, 5.49, 0.7], [4.04, 6.05, 4.41], [10.29, 3.29, 1.52], [0.93, 3.91, 2.52], [0.56, 1.02, 10.28], [10.71, 9.24, 10.45], [5.68, 10.65, 4.91], [4.27, 7.74, 2.35], [8.78, 8.69, 3.08], [0.95, 5.22, 10.11], [6.96, 3.2, 2.21], [0.73, 3.19, 11.72], [10.48, 2.53, 9.78], [2.63, 1.68, 3.38], [8.66, 7.44, 0.81], [10.68, 7.86, 7.68], [6.68, 0.67, 3.09], [5.32, 0.27, 9.84], [8.63, 9.43, 8.42], [10.54, 0.23, 8.43], [5.1, 4.32, 6.37], [0.93, 1.2, 7.2], [6.22, 9.73, 2.19], [6.16, 9.63, 9.42], [5.71, 1.82, 7.0], [5.72, 8.08, 4.61], [11.4, 8.16, 5.21], [4.1, 6.82, 7.22], [0.11, 3.81, 7.9], [3.91, 9.23, 6.27], [9.92, 2.88, 6.56], [10.54, 0.46, 5.79], [0.82, 7.67, 11.4], [6.12, 7.78, 0.08], [7.25, 0.39, 0.03], [11.72, 1.28, 2.87], [7.29, 5.45, 11.57], [8.39, 7.01, 5.45], [1.74, 8.02, 7.26], [0.8, 2.89, 5.13], [3.68, 8.84, 8.89], [9.38, 2.23, 4.04], [7.62, 1.89, 8.72], [8.04, 1.27, 6.02], [7.86, 2.96, 10.96]], "Si": [[11.75, 3.97, 1.19], [10.41, 4.25, 7.23], [11.47, 0.13, 7.09], [0.1, 6.25, 11.06], [7.12, 1.14, 7.32], [10.75, 0.89, 9.89], [9.24, 8.77, 1.55], [8.75, 11.63, 0.43], [5.43, 9.27, 5.7], [5.06, 6.95, 3.54], [7.09, 9.82, 8.13], [3.44, 1.03, 2.12], [9.52, 1.7, 5.56], [6.01, 2.15, 2.98], [0.01, 9.04, 0.0], [3.33, 8.24, 7.44], [4.95, 2.76, 5.94], [7.51, 7.04, 11.51]]}}, "density": {"method": "The volume that VASP's r²SCAN+rVV10 gave after the learned potential's quench.", "known_error": "It was 4% from the measured density (root mean square) in 45 oxide glasses and dense films.", "g_per_cm3": 2.95}, "thermal_conductivity": {"method": "Calculated by the harmonic theory of Allen and Feldman, in r²SCAN+rVV10 without spin, by our plane-wave PAW DFT code. That relaxed the cell's atoms again at its volume, to 0.003 eV/Å, and found its force constants by perturbation theory, at 500 eV and Γ. They were interpolated to 4×4×4 wavevectors, with the long-ranged forces of the Born charges. A mode's diffusivity sums its couplings to the others by the heat flux, and we gave that sum's delta function a Gaussian's standard deviation of 1.3 meV, which is four spacings of the lower half of the modes. The modes have Bose–Einstein statistics, and the structure is frozen at every temperature. Anharmonicity, the long free paths of sound waves, any electrons' heat and a film's interfaces are left out.", "known_error": "It usually reads low, and it failed its check on films. For about 55 bulk oxide glasses at room temperature, it gave a median 0.8 of the measured value, and 0.65 to 1.1 for eight in ten. About a quarter of those were measured as diffusivities, which we multiplied by our own heat capacities. For 19 oxide and nitride films the median was 0.8 too, but that range was 0.5 to 1.6, and it predicted the changes between one laboratory's films no better than assuming none. In–Zn and In–Ga–Zn oxides read 0.45 to 0.75, and no oxide of Hf or Zr could be checked. Other temperatures are nearly unchecked, and the cold values can be much lower still, as Si₃N₄'s was at 100 K.", "at_300_k_w_per_m_k": 0.64, "along_x_y_and_z_at_300_k_w_per_m_k": [0.549, 0.702, 0.669], "by_temperature_w_per_m_k": {"100 K": 0.391, "150 K": 0.495, "200 K": 0.56, "250 K": 0.606, "300 K": 0.64, "400 K": 0.687, "500 K": 0.718, "600 K": 0.738}}, "dielectric_response": {"method": "Perturbation theory in r²SCAN+rVV10 by our DFT code, on a shifted 2×2×2 mesh, with the ions' part from the harmonic modes at Γ. One soft mode can dominate that part in a cell.", "known_error": "These weren't themselves checked against measurements. In 356 oxide cells both constants were a median 2% above those of a method in VASP, whose static constant erred by about 25% against measured oxides. That one was 1.6 to 1.8 times too high for five of nine films with much La or Zr, and only 0.4 to 0.6 of the four highest measured constants, those of Nb₂O₅, SrTa₂O₆, LaLuO₃ and a bismuth borate.", "electronic_dielectric_constant": 2.57, "static_dielectric_constant": 5.7, "mean_born_charges_e": {"Ga": 2.72, "Ge": 3.35, "Nb": 4.88, "O": -1.76, "Si": 3.4}}, "run_times": ["r²SCAN+rVV10 relaxation, perturbation theory with a field and Allen–Feldman sums in our DFT code (103 atoms): 664 s on 16 vCPUs (AMD EPYC)."]}